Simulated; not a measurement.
{"formula": "Rh4AsP", "space_group": "R-3m", "property": "optical response and colour of a metal", "method": {"name": "r²SCAN", "program": "dft", "known_error": "In our tests on 21 metals, its reflectance near 633 nm missed the measured one by 4 percentage points in the median, but by 19 to 28 in copper, TiN and AuAl₂, and in an earlier test by 38 in VN."}, "notes": ["The spectrum is that of independent particles, without local fields or spin–orbit coupling. The free electrons' damping isn't calculated, but taken as 0.1 eV. The transitions between bands are smeared by 0.1 eV, and their lifetimes, which would smooth peaks and dips, are left out.", "A reflectance is a flat surface's at normal incidence, and the colour is that of its mirror reflection in daylight. They and ε are means over polarisations. The film is free-standing and has that mean ε, and the sunlight is AM1.5G. The sphere is far smaller than the wavelength, and a value for a range is a mean over photon energy. The dip is the lowest clear local minimum from 390 to 750 nm, and its place is only rough.", "The lowest plasmon is taken as the first energy at which ε₁ rises through zero with an ε₂ under 2, or under 5 if that zero is sharp. The strongest peak of energy loss can lie far higher. Over 8 eV ε₁ often grazes zero, so the plasmon can be many eV wide, and another zero could have counted. Its energy hasn't been tested against measurement."], "structure": {"cell": {"a": 3.96, "c": 19.401}, "sites": [["Rh", "6c", 0, 0, 0.1278], ["Rh", "6c", 0, 0, 0.3782], ["As", "3a", 0, 0, 0], ["P", "3b", 0, 0, 0.5]], "relaxed_in": "r²SCAN", "starting_structure": "a calculated one from the Materials Project"}, "values": {"unscreened_plasma_energy_of_free_electrons_eV": 6.23, "least_unscreened_plasma_energy_over_polarisations_eV": 5.96, "polarisation_of_plasmon_and_onset": "none, as they are those of the mean ε", "lowest_plasmon_eV": 22.09, "interband_onset_eV": null, "reflectance_percent": {"450 nm": 47, "550 nm": 49, "633 nm": 49, "650 nm": 49}, "permittivity_at_633_nm": {"ε1": 1.4, "ε2": 16}, "dip_in_reflectance": {"wavelength_nm": 410, "reflectance_percent": 34}, "interband_ε2": {"0.5 eV": 27, "0.75 eV": 14, "1 eV": 14, "1.25 eV": 15, "1.5 eV": 14, "2 eV": 16, "3 eV": 8.2, "5 eV": 11}, "colour_CIELAB": {"L*": 76, "a*": -5, "b*": 3, "C*": 6}, "sunlight_absorbed_by_an_opaque_piece_percent": 41, "daylight_through_a_10_nm_film_percent": 26, "width_of_hyperbolic_range_eV": 0.0, "absorption_of_a_small_sphere_in_water_um2_per_um3": {"400 to 700 nm": 19, "700 to 1350 nm": 7.7}, "mean_interband_ε2_from_800_to_2500_nm": 15}, "ground_state": {"method": "r²SCAN", "program": "dft", "energy_above_hull_meV_per_atom": 7, "magnetic_order": "none"}, "notes_on_the_results": {"notes": ["The free electrons' plasma energy is 6.23 eV (6.4 across c and 6.0 along c). The mean ε₁ first rises through zero at 1.73 eV, but with an ε₂ of 15 that is too damped to count as a plasmon. The lowest zero that is sharp, or has little loss, is the plasmon at 22.09 eV.", "Up to 8 eV, the mean ε₂ of the transitions between bands has local peaks of 18 at 2.4 eV, 13 at 3.6 eV and 13 at 4.7 eV. It is already over 1 at 0.3 eV, the lowest energy that is looked at, so no onset is given. A clear window, in which it stays under 1 just above the plasmon, is looked for only where the plasmon lies under 5 eV.", "Between 0.5 and 5 eV, a small sphere of it in water absorbs with its most prominent peak at 2.83 eV, where its cross-section for each volume is 33 μm² per μm³ and ε is −1.2 + 8.5i for the polarisation that absorbs most. By 5 eV that cross-section has risen further, to 46. The sphere's plasmon needs ε₁ near −3.5 and a small ε₂.", "From 3.93 eV to 4.05 eV, ε₁ is negative for one polarisation and positive for another. But to count as hyperbolic it has to be larger in size than ε₂ in both, and no such range is 0.05 eV wide. Within that stretch it comes nearest at 4.00 eV, where ε is −0.25 + 11i across c and 1.0 + 10i along c."]}, "run_times": {"this_property": ["r²SCAN single point with independent-particle optics (6 atoms, 864 k-points, 93 bands, k·p interpolation between the k-points): 78 s on 4 vCPUs (AMD EPYC)."]}}